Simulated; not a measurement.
{"formula": "BaAgScSeS2", "space_group": "Cmcm", "property": "spin–orbit splittings at the band edges", "method": {"name": "r²SCAN with spin–orbit coupling", "program": "dft", "known_error": "In our tests on 11 semiconductors with no atom heavier than tellurium, r²SCAN's split-off energies were typically 5% under the measured ones (in Carrier and Wei, arXiv:cond-mat/0403409), while its gaps are usually too narrow, and its spin splittings have had only one test against measurement (Sakano et al., arXiv:1205.3005)."}, "notes": ["The bands, and so the gap, were made self-consistent with spin–orbit coupling, with no atom moved.", "The crystal has an inversion, which with time reversal keeps every level twofold, so no band's spins are split.", "Coordinates of k are in the reciprocal axes of the conventional cell.", "The remaining notes are on the crystal's structure and ground state.", "r²SCAN puts Cu's and Ag's filled d levels too high, so such a compound's gap is typically 0.6 to 1.1 eV too narrow, and can close."], "structure": {"cell": {"a": 4.047, "b": 13.87, "c": 10.27}, "sites": [["Ag", "4c", 0, 0.463, 0.25], ["Ba", "4c", 0, 0.7563, 0.25], ["Sc", "4a", 0, 0, 0], ["Se", "4c", 0, 0.0794, 0.25], ["S", "8f", 0, 0.3743, 0.0427]], "relaxed_in": "r²SCAN", "starting_structure": "a calculated one from the Open Quantum Materials Database"}, "values": {"r²SCAN_gap_without_the_coupling_eV": 1.39, "r²SCAN_gap_with_the_coupling_eV": 1.35, "valence_top_at": "Γ", "conduction_bottom_at": "zone-boundary point k = (0, 1, 0)", "valence_spin_splitting_meV": 0, "valence_spin_splitting_coefficient_α_eV_Å": 0, "conduction_spin_splitting_meV": 0, "conduction_spin_splitting_coefficient_α_eV_Å": 0}, "ground_state": {"method": "r²SCAN", "program": "dft", "energy_above_hull_meV_per_atom": 94, "magnetic_order": "none"}, "notes_on_the_results": {"notes": ["Without the coupling, neither edge is a threefold level that lies clear of the other bands, so no split-off energy is given."]}, "run_times": {"this_property": ["r²SCAN+SOC single point with band energies (12 atoms, 48 k-points, with a search for the band edges over many further k-points): 15 s on 16 vCPUs (AMD EPYC)."]}}